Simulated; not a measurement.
{"formula": "MgCdTe2", "space_group": "R3m", "property": "vacancy", "of": {"defect": "Cd vacancy", "charge": 0}, "method": {"name": "r²SCAN+rVV10 supercell, relaxed in a fixed cell", "program": "dft", "known_error": "In 25 pure metals the vacancy's energy was 0.3 eV from the measured one on average and up to 1.1 eV off, and five vacancies other than O's in compounds with a gap were 0.2 to 1.1 eV too low; no alloy or metallic compound was checked, and of magnetic compounds only two oxides, whose O vacancies were 0.3 and 0.9 eV too high."}, "notes": ["It is in a supercell of 64 atoms that repeats every 13.0 Å.", "In the compound the chemical potential of Cd is at most its element's, and wherever it is lower, the vacancy costs less by as much.", "Only the neutral defect was calculated, though in a crystal with a gap a charged one may cost less.", "The values leave out spin–orbit coupling.", "The remaining notes are on the crystal's structure and ground state.", "The gap in r²SCAN+rVV10 is typically 20 to 30% too narrow, by our tests.", "With spin–orbit coupling a gap in r²SCAN+rVV10 is usually too narrow, so it needn't be nearer the real one than the gap without."], "caution": "Some of these results are doubtful; see the notes after them.", "structure": {"cell": {"a": 4.585, "c": 22.399}, "sites": [["Mg", "3a", 0, 0, 0], ["Cd", "3a", 0, 0, 0.4986], ["Te", "3a", 0, 0, 0.3725], ["Te", "3a", 0, 0, 0.8755]], "relaxed_in": "r²SCAN+rVV10", "starting_structure": "a calculated one from the Alexandria database"}, "values": {"formation_energy_with_its_atom_put_in_its_element_eV": 3.19, "element_as": "hcp Cd (space group P6_3/mmc)", "change_of_net_moment_muB": 0.0}, "ground_state": {"method": "r²SCAN+rVV10", "program": "dft", "energy_above_hull_meV_per_atom": 2, "magnetic_order": "none"}, "notes_on_the_results": {"notes": ["With no atom moved, it would take 3.46 eV in a run without spin, and perhaps far less with spin.", "Relaxing moves the nearest atoms: 4 Te by 0.15 to 0.68 Å inwards. The only distance that shortens by 0.4 Å or more, to under 3.6 Å, is Te–Te, from 4.58 to 2.82 Å.", "The crystal's gap in r²SCAN+rVV10 is 1.85 eV, and the vacancy leaves 2.0 empty states in it, about 1.4 eV above the valence band.", "A learned potential (PET-OMat) gave DFT its first guess, and found no other low minimum by pushing the atoms around this vacancy. Two further starting structures for DFT had a new bond between two of the vacancy's anions. One of those gave the lowest form. Also relaxed: the same site from its first guess, 0.03 eV higher (its largest move is Te's 0.28 Å); the same site from a starting structure with bonded anions, 0.17 eV higher (its largest move is Te's 1.22 Å and its shortest new contact is Te–Te at 2.84 Å)."]}, "run_times": {"this_property": ["The learned potential PET-OMat, relaxations of a supercell with a vacancy (63 atoms, 1 defect position): 42 s on 16 vCPUs (AMD EPYC).", "r²SCAN+rVV10 relaxation in a fixed cell, 5 runs (4 k-points): from 33 s (63 atoms, 4 steps) to 86 s (63 atoms, spin-polarised, 4 steps) on 16 vCPUs (AMD EPYC), summing to 5.0 min.", "r²SCAN+rVV10 single point, 12 runs (63 atoms): from 20 s (4 k-points) to 2.5 min (3×3×3 k-mesh, spin-polarised) on 16 vCPUs (AMD EPYC), summing to 13 min.", "r²SCAN+rVV10 single point, 2 runs (4 atoms): 6 s (64 k-points) and 10 s (432 k-points) on 4 vCPUs (AMD EPYC).", "Together these used 5.0 vCPU-hours.", "Its runs, timed or not, include those on the perfect crystal, but not any shared ones behind its element's energy."]}}